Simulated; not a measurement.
{"formula": "BaCrS2", "space_group": "P4/nmm", "property": "orbital make-up of the electronic states", "method": {"name": "r²SCAN, with Löwdin's projections of the states", "program": "our DFT code", "known_error": "In our tests on 61 crystals, our DFT code and VASP agreed within 0.05 eV on a centre and 1 point on a share nine times in ten, but another choice of orbitals often changes a share by 10 to 60% of itself, and typically moves a centre by 0.1 eV, or by 0.3 for an early metal's d and 0.7 for a metal's p."}, "notes": ["Our DFT code projects the states on free atoms' orbitals, made orthogonal by Löwdin's method, and our own script averages over energy, so counts and shares are approximate.", "A shell's centre is the mean energy of the middle 80% of its filled states, over all its element's atoms, and its marks are the means around their 10% and 90% points. Its count includes its share of the bonds, so a formally empty shell has one too.", "Energies are from the Fermi level, and states are counted down to −17 eV. A shell may have gaps between its marks, so its centre is a mean and needn't be a level. Weight in a distant band can pull a mark far out, and the centre too.", "Densities of states are of both spins, and are converged to about 5%, except beside narrow peaks and in dips. Those at the Fermi level are averaged over about 0.1 eV, so beside a steep edge they take in its tail.", "The rest of the states lies in shells that aren't named, such as most elements' outer s, or in no orbital, as between the atoms. Most metals' empty p shells aren't projected on, so their neighbours' counts and shares take in part of that weight.", "The empty d shell of Ba is projected on for the shares, and not for the counts.", "The d shell of Ba is wide enough to take in part of the neighbours' states, so its weight at the Fermi level can be too high.", "These states are calculated without spin–orbit coupling, which would split Ba 5p.", "The remaining notes are on the crystal's structure and ground state.", "r²SCAN can give a metal moments that are too large, or that the real one lacks, and can choose the wrong order.", "r²SCAN puts the magnetic metals Cr, Fe and Co too low in energy beside many of their compounds, so this crystal's energy above the hull may be too high."], "caution": "The crystal's structure or ground state is in some doubt; see the notes after the results.", "structure": {"origin_choice": 2, "cell": {"a": 4.615, "c": 9.147}, "sites": [["Ba", "2c", 0.25, 0.25, 0.3114], ["Cr", "2c", 0.25, 0.25, 0.9158], ["S", "2a", 0.75, 0.25, 0], ["S", "2c", 0.25, 0.25, 0.6512]], "relaxed_in": "r²SCAN", "starting_structure": "a measured one from the Crystallography Open Database"}, "values": {"filled_shells": {"Ba 5p": {"electrons_per_atom": 6.0, "centre_eV": -14.02, "lower_mark_eV": -14.6, "upper_mark_eV": -13.1}, "Cr 3d": {"electrons_per_atom": 4.8, "centre_eV": -2.64, "lower_mark_eV": -5.8, "upper_mark_eV": -1.0}, "S 3p": {"electrons_per_atom": 5.1, "centre_eV": -3.92, "lower_mark_eV": -6.0, "upper_mark_eV": -2.2}}, "states_at_the_fermi_level_per_eV_per_atom": 0.088, "mean_states_per_eV_per_atom_in_ranges_from_the_fermi_level": {"−1.5 to 0 eV": 0.31, "−0.3 to 0 eV": 0.13, "0 to 0.3 eV": 0.22, "0 to 1.5 eV": 0.3}, "shares_at_the_fermi_level_percent": {"Cr 3d": 64, "S 3p": 21, "Ba 5d": 3, "the rest": 11}, "states_at_the_fermi_level_per_eV_per_atom_of_its_element": {"Ba 5d": 0.011, "Cr 3d": 0.23, "S 3p": 0.037}}, "ground_state": {"method": "r²SCAN", "program": "our DFT code", "energy_above_hull_meV_per_atom": 14, "magnetic_order": "antiferromagnetic", "kind_of_order_is_decided_in_this_method": false}, "notes_on_the_results": {"notes": ["Within 1.5 eV of the Fermi level the density of states, per eV and atom and averaged over about 0.1 eV, is highest (0.74) at −1.15 eV. It stays above half of that from −1.93 to −0.93 eV. Within 1.5 eV of the Fermi level it is lowest (0.088) at the Fermi level.", "The remaining notes are on the crystal's structure and ground state.", "The crystal's relaxation began in space group Pmmn with 8 atoms in the primitive cell, and ended within 0.03 Å of the higher symmetry of space group P4/nmm.", "The magnetic order is undecided, since the lowest states are too close to rank with confidence.", "The ground state's bands, in r²SCAN, touch or overlap only slightly, and that functional can close a real gap."]}, "run_times": {"this_property": ["Our DFT code, r²SCAN single point with density of states, 2 runs (16 atoms, 192 k-points, 784-point k-mesh for the density of states, spin-polarised): 90 to 93 s each on 16 vCPUs (AMD EPYC).", "Of these, the runs added for the analysis of the shells (methods run: r²SCAN) used 25 vCPU-minutes.", "Of these, the runs added for the analysis of the Fermi level (methods run: r²SCAN) used 24 vCPU-minutes.", "A calculation may also rest on runs that weren't added for it."]}}